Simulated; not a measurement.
{"formula": "PbBiVO5", "space_group": "P-1", "property": "electronic permittivity and Born charges", "method": {"name": "HSE06 perturbation theory, with the ions held, on the structure from r²SCAN", "program": "dft", "known_error": "In our tests of HSE06 on 19 crystals without moments, the electronic permittivity was typically 2% from the measured one, and at worst 35% too low."}, "notes": ["The indices and the reflectance, at normal incidence, hold well below the gap and above the vibrations, and the polarisability is by Clausius and Mossotti's relation. A single permittivity is a mean over directions, and the single index and the reflectance follow from the mean electronic permittivity. The principal indices are listed lowest first, and the birefringence is their spread.", "Tensors have x along a and y in the plane of a and b, and a Born tensor is that of the atom at its site's listed position, with a row for each direction of the field. An element's sites are numbered in the structure's order.", "The structure's stability wasn't tested in HSE06.", "The values leave out spin–orbit coupling.", "The remaining notes are on the crystal's structure and ground state.", "With spin–orbit coupling a gap in r²SCAN is usually too narrow, so it needn't be nearer the real one than the gap without."], "caution": "Some of these results are doubtful; see the notes after them.", "values": {"electronic_permittivity": 4.59, "refractive_index": 2.14, "principal_refractive_indices": [2.087, 2.133, 2.203], "birefringence": 0.115, "reflectance_below_the_gap": 0.132, "electronic_polarisability_Å3_per_formula_unit": 16.8, "electronic_permittivity_tensor": [[4.47, 0.2, 0.05], [0.2, 4.73, 0.04], [0.05, 0.04, 4.56]], "born_charges_e": [{"site": "Pb", "mean": 3.45, "tensor": [[3.81, -0.22, 0.15], [-0.41, 3.43, -0.11], [0.32, 0, 3.12]]}, {"site": "Bi", "mean": 4.49, "tensor": [[4.12, 0.95, -0.45], [1.36, 4.12, -0.41], [-0.32, 0.21, 5.23]]}, {"site": "V", "mean": 4.03, "tensor": [[3.45, 0.45, 0.47], [0.02, 4.7, 0.75], [-0.19, -0.35, 3.93]]}, {"site": "O1", "mean": -2.5, "tensor": [[-1.55, -0.38, -0.76], [-0.47, -3.98, -1.67], [-0.73, -1.34, -1.96]]}, {"site": "O2", "mean": -1.99, "tensor": [[-2.93, 0.93, 0.43], [1.19, -1.9, -0.05], [0.41, 0.1, -1.14]]}, {"site": "O3", "mean": -2.63, "tensor": [[-2.88, -0.41, -0.53], [-0.15, -2.93, -0.27], [-0.63, -0.61, -2.08]]}, {"site": "O4", "mean": -2.38, "tensor": [[-1.45, -0.28, -0.34], [-0.28, -1.02, 0.75], [-0.27, 0.92, -4.68]]}, {"site": "O5", "mean": -2.48, "tensor": [[-2.58, -1.04, 1.04], [-1.26, -2.43, 1.02], [1.41, 1.07, -2.43]]}]}, "structure": {"cell": {"a": 5.877, "b": 7.129, "c": 7.181, "alpha": 105.46, "beta": 111.28, "gamma": 99.47}, "sites": [["Pb", "2i", 0.1669, 0.1127, 0.3206], ["Bi", "2i", 0.4087, 0.7442, 0.9654], ["V", "2i", 0.1766, 0.6543, 0.3661], ["O", "2i", 0.0423, 0.4007, 0.2025], ["O", "2i", 0.0551, 0.2327, 0.6383], ["O", "2i", 0.2588, -0.0057, 0.9587], ["O", "2i", 0.3652, 0.6764, 0.622], ["O", "2i", 0.3717, 0.792, 0.2889]], "relaxed_in": "r²SCAN", "starting_structure": "a calculated one from the Materials Project"}, "ground_state": {"method": "r²SCAN", "program": "dft", "energy_above_hull_meV_per_atom": 0, "magnetic_order": "none"}, "notes_on_the_results": {"notes": ["Those differ slightly, which adds to the error of any difference between the runs, and can by itself fail a check.", "The field's k-mesh was a little too coarse. So HSE06's response is corrected by two thirds of the change that r²SCAN shows from that mesh to a converged one, since HSE06's electronic permittivity changed by about that share in our tests. Uncorrected, the mean electronic permittivity is 4.52.", "The remaining notes are on the crystal's structure and ground state.", "Without spin–orbit coupling, a wide gap in r²SCAN of an oxide of Bi is typically within about 10% of the measured edge of absorption."]}, "run_times": {"this_property": ["HSE06 single point (16 atoms, 12 k-points): 13 s on 16 vCPUs (AMD EPYC).", "HSE06 DFPT permittivity and Born charges with their ground state (16 atoms, 12 k-points): 8.5 min on 16 vCPUs (AMD EPYC).", "r²SCAN DFPT permittivity and Born charges with their ground state (16 atoms, 12 k-points): 46 s on 16 vCPUs (AMD EPYC).", "r²SCAN DFPT permittivity and Born charges with their ground state (16 atoms, 36 k-points, further k-points of its own for the field's response): 15 s on 16 vCPUs (AMD EPYC).", "Together these used 2.6 vCPU-hours."]}}